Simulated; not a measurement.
{"formula": "PbAlO(BO3)", "space_group": "Pnma", "property": "relaxed structure and ground state", "method": {"name": "vdW-DF2", "program": "VASP 6.6.1", "in_general": "The crystal is relaxed with density functional theory in VASP, a plane-wave PAW code, using vdW-DF2, a nonlocal van der Waals functional, with spin. DFT starts from a learned potential's guess (PET-MAD or PET-OMat) where that lies near the starting structure, and from the starting structure too where the guess goes far. A few collinear magnetic orders are tried wherever a moment survives, and the relaxation keeps the starting symmetry unless such an order lowers it. All this is at 0 K, for perfectly ordered crystals, without zero-point energy, spin–orbit coupling or a Hubbard U. VASP gives the energies, forces and stresses, and our own optimiser moves the atoms and the cell, with the stress corrected for the finite cutoff.", "caveats": ["Spin–orbit coupling, which is left out, may narrow this gap. In our tests on 186 insulators with lead, pooled over methods from PBE and r²SCAN to hybrids and G₀W₀, it took 0.3 eV off the gap in the median, and up to 1.4."]}, "structure": {"cell": {"a": 6.997, "b": 5.894, "c": 8.38}, "sites": [["Pb", "4c", 0.052, 0.25, 0.3589], ["Al", "4a", 0, 0, 0], ["B", "4c", 0.2723, 0.25, 0.756], ["O", "4c", 0.1726, 0.25, 0.9001], ["O", "4c", 0.4013, 0.25, 0.3953], ["O", "8d", 0.1751, 0.5461, 0.1831]], "relaxed_in": "vdW-DF2", "starting_structure": "a measured one from the Crystallography Open Database", "before_relaxation": {"space_group": "Pnma", "cell": {"a": 6.921, "b": 5.713, "c": 8.021}, "sites": [["Pb", "4c", 0.0623, 0.25, 0.3619], ["Al", "4a", 0, 0, 0], ["B", "4c", 0.2701, 0.25, 0.7585], ["O", "4c", 0.1669, 0.25, 0.9039], ["O", "4c", 0.4002, 0.25, 0.3885], ["O", "8d", 0.1722, 0.5436, 0.1844]]}}, "values": {"volume_Å3_per_atom": 12.34, "density_g_per_cm3": 5.94, "formation_energy_eV_per_atom": -2.596, "band_gap_eV": 2.88, "least_direct_gap_eV": 3.02, "magnetic_order": "none"}, "measured": ["Measured at an unlisted temperature: a = 6.921 Å, b = 5.713 Å and c = 8.021 Å (Park et al., Solid State Sciences 5, 565, 2003; COD 1533961). The relaxed volume is 9.0% larger. In the measured cell, the relaxed fractional coordinates put every atom within 0.08 Å of its measured place."], "notes_on_the_results": {"notes": ["Relaxed PbAlO(BO₃): space group Pnma, 28 atoms in the primitive cell, 12.34 Å³ per atom, 5.94 g/cm³", "Neighbours: Pb has 4 O (1 at 2.38, 2 at 2.44 and 1 at 2.46 Å) [PbO₄, all to one side, with angles of 67, 74, 91 and 123°]. Al has 6 O (2 at 1.85, 2 at 1.98 and 2 at 2.08 Å) [AlO₆ octahedron, uneven bonds, angles 81 to 99°]. B has 3 O (1 at 1.39 and 2 at 1.40 Å). O1 has 1 B at 1.39 Å and 2 Al at 2.08 Å. O2 has 2 Al at 1.85 Å (106° apart) and 2 Pb at 2.38 and 2.46 Å. O3 has 1 B at 1.40 Å, 1 Al at 1.98 Å (B–O–Al 128°) and 1 Pb at 2.44 Å. The shortest Al–Al distance is 2.95 Å, Pb–Al 3.37 Å and Pb–Pb 3.85 Å.", "Formation energy: −2.596 eV per atom, from fcc Pb (space group Fm-3m), fcc Al (space group Fm-3m), α-rhombohedral B (space group R-3m) and O₂ molecules.", "Magnetism: no moments survive from a start with parallel spins.", "Band gap (vdW-DF2): 2.88 eV, indirect, from Γ to a point near k = (0, 0.27, 0.28). The least direct gap is 3.02 eV, at a point near k = (0, 0.13, 0). Spin–orbit coupling, which is left out, may narrow this gap. In our tests on 186 insulators with lead, pooled over methods from PBE and r²SCAN to hybrids and G₀W₀, it took 0.3 eV off the gap in the median, and up to 1.4. Here k is in the reciprocal axes of the conventional cell."]}, "run_times": {"this_calculation": ["VASP, vdW-DF2 single point, 2 runs (28 atoms): 97 s (3×3×3 k-mesh, spin-polarised, light settings) and 2.4 min (72 k-points) on 32 vCPUs (AMD EPYC).", "The learned potential PET-OMat, finite-difference Hessian to precondition DFT's relaxation (28 atoms): 11 s on 4 vCPUs (AMD EPYC).", "VASP, vdW-DF2 relaxation (28 atoms, 3×3×3 k-mesh, 5 steps): 4.2 min on 32 vCPUs (AMD EPYC).", "VASP, vdW-DF2 single point with band energies (28 atoms, 36 k-points, bands at 96 k-points): 4.6 min on 32 vCPUs (Intel Xeon).", "Together these used 6.8 vCPU-hours."]}}